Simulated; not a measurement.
{"formula": "RhZn5", "space_group": "Immm", "property": "surface energy and work function", "of": {"face": "(0 0 1)", "termination": "2 Zn, with RhZn at 1.22 Å beneath it as cut"}, "method": {"name": "r²SCAN on a slab", "program": "dft", "known_error": "In our r²SCAN tests, work functions were 0.2 eV too low on average and up to 0.7 (37 faces of 16 crystals), and five elements' mean surface energies within 21% of measurement; compounds' are untested."}, "notes": ["The surface stress is rough: in our test on one face of a metal, it went from 0.8 to 1.9 N/m with the mesh and the thickness.", "The cut breaks 36.4 Zn–Zn (2.45 to 2.80 Å) and 18.2 Rh–Zn (2.80 Å) bonds per nm², for the two new faces together.", "The slab is bare and stoichiometric. A learned potential (PET-OMat) chose its cut and starting positions, from which r²SCAN relaxed it. A reconstruction may have been missed, and no other thickness was tried."], "values": {"surface_energy_J_per_m2": 1.3, "work_function_eV": 4.38, "tensile_surface_stress_averaged_over_directions_N_per_m": 3.1, "outer_atoms_move_out_from_slab_middle_A": {"Zn": 0.02}}, "structure": {"cell": {"a": 4.205, "b": 5.232, "c": 7.395}, "sites": [["Rh", "2a", 0, 0, 0], ["Zn", "2d", 0.5, 0, 0.5], ["Zn", "8l", 0, 0.2507, 0.3351]], "relaxed_in": "r²SCAN", "starting_structure": "a calculated one from the Alexandria database", "slab": {"atoms": 24, "thickness_A": 14.8, "surface_cell": {"a": 4.21, "b": 5.23, "gamma": 90.0}}}, "ground_state": {"method": "r²SCAN", "program": "dft", "energy_above_hull_meV_per_atom": 30, "magnetic_order": "none"}, "run_times": {"this_property": ["The learned potential PET-OMat, first guess at the structure, which DFT may not use (6 atoms): 13 s on 4 vCPUs (AMD EPYC).", "The learned potential PET-OMat, screening and relaxations of candidate slabs, 3 runs (at most 112 atoms): from 64 s (1 face) to 5.9 min (12 faces) on 16 vCPUs, summing to 8.8 min.", "r²SCAN relaxation in a fixed cell, 5 runs (cell with vacuum): from 29 s (24 atoms, 81 k-points, 6 steps) to 2.4 min (48 atoms, 36 k-points, 4 steps) on 16 vCPUs, summing to 6.4 min.", "r²SCAN single point, 10 runs: from 16 s (24 atoms, 143 k-points, cell with vacuum) to 2.7 min (48 atoms, 77 k-points, cell with vacuum) on 16 vCPUs, summing to 11 min.", "Together these used 7.0 vCPU-hours.", "These runs were for 5 cuts of its faces together."]}}